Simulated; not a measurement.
{"formula": "Y8Bi3Te4Se", "space_group": "R-3m", "property": "optical response and colour of a metal", "method": {"name": "r²SCAN+rVV10", "program": "dft", "known_error": "In our tests on 21 metals, its reflectance near 633 nm missed the measured one by 4 percentage points in the median, but by 19 to 28 in copper, TiN and AuAl₂, and in an earlier test by 38 in VN."}, "notes": ["The spectrum is that of independent particles, without local fields or spin–orbit coupling. The free electrons' damping isn't calculated, but taken as 0.1 eV. The transitions between bands are smeared by 0.1 eV, and their lifetimes, which would smooth peaks and dips, are left out.", "A reflectance is a flat surface's at normal incidence, and the colour is that of its mirror reflection in daylight. They and ε are means over polarisations. The film is free-standing and has that mean ε, and the sunlight is AM1.5G. The sphere is far smaller than the wavelength, and a value for a range is a mean over photon energy. The dip is the lowest clear local minimum from 390 to 750 nm, and its place is only rough.", "The lowest plasmon is taken as the first energy at which ε₁ rises through zero with an ε₂ under 2, or under 5 if that zero is sharp. The strongest peak of energy loss can lie far higher. Over 8 eV ε₁ often grazes zero, so the plasmon can be many eV wide, and another zero could have counted. Its energy hasn't been tested against measurement."], "structure": {"cell": {"a": 8.708, "c": 21.296}, "sites": [["Y", "6c", 0, 0, 0.2498], ["Y", "18h", 0.1584, 0.8416, 0.5796], ["Bi", "9d", 0.5, 0, 0.5], ["Te", "3a", 0, 0, 0], ["Te", "9e", 0.5, 0, 0], ["Se", "3b", 0, 0, 0.5]], "relaxed_in": "r²SCAN+rVV10", "starting_structure": "a calculated one from the Alexandria database"}, "values": {"unscreened_plasma_energy_of_free_electrons_eV": 3.19, "least_unscreened_plasma_energy_over_polarisations_eV": 3.11, "polarisation_of_plasmon_and_onset": "none, as they are those of the mean ε", "lowest_plasmon_eV": 15.56, "interband_onset_eV": null, "reflectance_percent": {"450 nm": 30, "550 nm": 30, "633 nm": 26, "650 nm": 25}, "permittivity_at_633_nm": {"ε1": 5.3, "ε2": 5.6}, "dip_in_reflectance": {"wavelength_nm": 720, "reflectance_percent": 23}, "interband_ε2": {"0.5 eV": 39, "0.75 eV": 17, "1 eV": 7.1, "1.25 eV": 4.9, "1.5 eV": 4.7, "2 eV": 5.8, "3 eV": 8.5, "5 eV": 8.8}, "colour_CIELAB": {"L*": 61, "a*": -2, "b*": -2, "C*": 3}, "sunlight_absorbed_by_an_opaque_piece_percent": 58, "daylight_through_a_10_nm_film_percent": 51, "width_of_hyperbolic_range_eV": 0.0, "absorption_of_a_small_sphere_in_water_um2_per_um3": {"400 to 700 nm": 14, "700 to 1350 nm": 16}, "mean_interband_ε2_from_800_to_2500_nm": 12}, "ground_state": {"method": "r²SCAN+rVV10", "program": "dft", "energy_above_hull_meV_per_atom": 32, "magnetic_order": "none"}, "notes_on_the_results": {"notes": ["The free electrons' plasma energy is 3.19 eV (3.1 across c and 3.3 along c). The mean ε₁ first rises through zero at 1.48 eV, but with an ε₂ of 5.1 that is too damped to count as a plasmon. The lowest zero that is sharp, or has little loss, is the plasmon at 15.56 eV.", "Up to 8 eV, the mean ε₂ of the transitions between bands has a local peak of 9.8 at 4.6 eV. It is already over 1 at 0.3 eV, the lowest energy that is looked at, so no onset is given. A clear window, in which it stays under 1 just above the plasmon, is looked for only where the plasmon lies under 5 eV.", "Between 0.5 and 5 eV, a small sphere of it in water absorbs with its most prominent peak at 1.30 eV, where its cross-section for each volume is 27 μm² per μm³ and ε is −3.4 + 3.7i for the polarisation that absorbs most. By 5 eV that cross-section has risen further, to 47. The sphere's plasmon needs ε₁ near −3.5 and a small ε₂.", "From 5.50 eV to 6.07 eV, ε₁ is negative for one polarisation and positive for another. But to count as hyperbolic it has to be larger in size than ε₂ in both, and no such range is 0.05 eV wide. Within that stretch it comes nearest at 5.68 eV, where ε is −0.54 + 8.0i across c and 1.0 + 8.1i along c."]}, "run_times": {"this_property": ["r²SCAN+rVV10 single point with independent-particle optics (16 atoms, 5×5×5 k-mesh, 274 bands, k·p interpolation between the k-points): 64 s on 16 vCPUs (AMD EPYC)."]}}